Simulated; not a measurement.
{"formula": "Na2Cr2PaS6", "space_group": "C2/m", "property": "orbital make-up of the electronic states", "method": {"name": "r²SCAN, with Löwdin's projections of the states", "program": "our DFT code", "known_error": "In our tests on 61 crystals, our DFT code and VASP agreed within 0.05 eV on a centre and 1 point on a share nine times in ten, but another choice of orbitals often changes a share by 10 to 60% of itself, and typically moves a centre by 0.1 eV, or by 0.3 for an early metal's d and 0.7 for a metal's p."}, "notes": ["Our DFT code projects the states on free atoms' orbitals, made orthogonal by Löwdin's method, and our own script averages over energy, so counts and shares are approximate.", "A shell's centre is the mean energy of the middle 80% of its filled states, over all its element's atoms, and its marks are the means around their 10% and 90% points. Its count includes its share of the bonds, so a formally empty shell has one too.", "Energies are from the Fermi level, and states are counted down to −12 eV, or −17 for Cr 3d, Pa 6d and S 3p. A shell may have gaps between its marks, so its centre is a mean and needn't be a level. Weight in a distant band can pull a mark far out, and the centre too.", "In reality the 5f states of Pa are much changed by spin–orbit coupling and by correlation, which are left out, so their figures are only a rough guide.", "Densities of states are of both spins, and are converged to about 5%, except beside narrow peaks and in dips. Those at the Fermi level are averaged over about 0.1 eV, so beside a steep edge they take in its tail.", "The rest of the states lies in shells that aren't named, such as most elements' outer s, or in no orbital, as between the atoms. Most metals' empty p shells aren't projected on, so their neighbours' counts and shares take in part of that weight.", "The d shell of Pa is wide enough to take in part of the neighbours' states, so its weight in the filled states and at the Fermi level can be too high.", "The remaining notes are on the crystal's structure and ground state.", "Few compounds of Pa have been made, so a missing competing phase is likelier than usual.", "A partly filled 5f shell has several states in r²SCAN, and a calculation can end in one that is up to 0.1 eV per atom above the lowest, with another gap and another ranking of the magnetic orders.", "r²SCAN puts the filled 5f levels of protactinium too high and the empty ones too low, which can close a gap, and then makes its magnetic order unreliable.", "Without a U, r²SCAN can turn an insulating sulfide or selenide with moments into a metal, as r²SCAN did GaV₄S₈ in our tests, though most such metals had no gap in HSE06 either.", "r²SCAN can give a metal moments that are too large, or that the real one lacks, and can choose the wrong order."], "caution": "The crystal's structure or ground state is in some doubt; see the notes after the results.", "structure": {"cell": {"a": 6.329, "b": 11.037, "c": 7.063, "beta": 107.53}, "sites": [["Na", "4g", 0, 0.1642, 0], ["Cr", "4h", 0, 0.3341, 0.5], ["Pa", "2c", 0, 0, 0.5], ["S", "4i", 0.2877, 0, 0.2911], ["S", "8j", 0.2408, 0.1793, 0.7082]], "relaxed_in": "r²SCAN", "starting_structure": "a calculated one from the Alexandria database"}, "values": {"filled_shells": {"Cr 3d": {"electrons_per_atom": 4.7, "centre_eV": -3.11, "lower_mark_eV": -5.6, "upper_mark_eV": -1.6}, "Pa 6d": {"electrons_per_atom": 2.7, "centre_eV": null, "lower_mark_eV": null, "upper_mark_eV": -3.2}, "Pa 5f": {"electrons_per_atom": 1.7, "centre_eV": -2.38, "lower_mark_eV": -4.4, "upper_mark_eV": -0.1}, "S 3p": {"electrons_per_atom": 4.7, "centre_eV": -3.89, "lower_mark_eV": -5.5, "upper_mark_eV": -2.4}}, "states_at_the_fermi_level_per_eV_per_atom": 0.39, "mean_states_per_eV_per_atom_in_ranges_from_the_fermi_level": {"−1.5 to 0 eV": 0.059, "−0.3 to 0 eV": 0.29, "0 to 0.3 eV": 0.33, "0 to 1.5 eV": 1.06}, "shares_at_the_fermi_level_percent": {"Cr 3d": 38, "Pa 5f": 36, "S 3p": 17, "Pa 6d": 2, "the rest": 6}, "states_at_the_fermi_level_per_eV_per_atom_of_its_element": {"Cr 3d": 0.82, "Pa 6d": 0.082, "Pa 5f": 1.55, "S 3p": 0.12}}, "ground_state": {"method": "r²SCAN", "program": "our DFT code", "energy_above_hull_meV_per_atom": 27, "magnetic_order": "ferromagnetic", "kind_of_order_is_decided_in_this_method": false}, "notes_on_the_results": {"notes": ["Part of Pa 6d lies far down, among the s bands, which pull its lower mark down to −13.8 eV, and can pull its centre too, which comes out at −6.33 eV, so neither is given as a value.", "Within 1.5 eV of the Fermi level the density of states, per eV and atom and averaged over about 0.1 eV, is highest (1.87) at +0.95 eV. It stays above half of that from +0.53 to +1.48 eV. Unaveraged, it is under 0.002, as in a gap or a very light band, from about −1.61 to −0.31 eV.", "The remaining notes are on the crystal's structure and ground state.", "The ground state's moments on protactinium are the spins alone, without the orbital moments that spin–orbit coupling brings. The real moments on protactinium, and their order, may be quite different, or they may vanish.", "The magnetic order is undecided, since the lowest states are too close to rank with confidence."]}, "run_times": {"this_property": ["Our DFT code, r²SCAN single point with density of states (11 atoms, 294 k-points, 1,690-point k-mesh for the density of states, spin-polarised): 93 s on 16 vCPUs (AMD EPYC)."]}}